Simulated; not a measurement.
{"formula": "C10H17N3PbS2", "space_group": "P-1", "property": "spin–orbit splittings at the band edges", "method": {"name": "r²SCAN with spin–orbit coupling", "program": "dft", "known_error": "In our tests on 11 semiconductors with no atom heavier than tellurium, r²SCAN's split-off energies were typically 5% under the measured ones (in Carrier and Wei, arXiv:cond-mat/0403409), while its gaps are usually too narrow, and its spin splittings have had only one test against measurement (Sakano et al., arXiv:1205.3005)."}, "notes": ["The bands, and so the gap, were made self-consistent with spin–orbit coupling, with no atom moved.", "The crystal has an inversion, which with time reversal keeps every level twofold, so no band's spins are split.", "Coordinates of k are in the reciprocal axes of the conventional cell.", "The remaining notes are on the crystal's structure and ground state.", "The gap in r²SCAN+rVV10 is typically 20 to 30% too narrow, by our tests.", "With spin–orbit coupling a gap in r²SCAN+rVV10 is usually too narrow, so it needn't be nearer the real one than the gap without."], "structure": {"cell": {"a": 7.243, "b": 10.123, "c": 10.185, "alpha": 59.26, "beta": 88.19, "gamma": 85.33}, "sites": [["N", "2i", 0.0686, 0.1144, 0.1752], ["N", "2i", 0.2247, 0.3756, 0.163], ["N", "2i", 0.4196, 0.3087, 0.4342], ["H", "2i", 0.0239, 0.2725, 0.9362], ["H", "2i", 0.0582, 0.927, 0.7856], ["H", "2i", 0.083, 0.6753, 0.937], ["H", "2i", 0.101, 0.2248, 0.6729], ["H", "2i", 0.1021, 0.4185, 0.1838], ["H", "2i", 0.1427, 0.0428, 0.1475], ["H", "2i", 0.1896, 0.4781, 0.9222], ["H", "2i", 0.1981, 0.4213, 0.7243], ["H", "2i", 0.3357, 0.306, 0.0156], ["H", "2i", 0.254, 0.5161, 0.3246], ["H", "2i", 0.3629, 0.5828, 0.0599], ["H", "2i", 0.2947, 0.792, 0.0686], ["H", "2i", 0.3814, 0.3005, 0.5346], ["H", "2i", 0.3774, 0.853, 0.262], ["H", "2i", 0.4418, 0.7246, 0.5585], ["H", "2i", 0.5047, 0.4072, 0.1463], ["H", "2i", 0.4931, 0.5412, 0.2963], ["Pb", "2i", 0.2481, 0.1092, 0.3991], ["C", "2i", 0.0436, 0.2711, 0.0432], ["C", "2i", 0.0558, 0.6139, 0.5308], ["C", "2i", 0.0553, 0.3453, 0.5968], ["C", "2i", 0.1108, 0.4565, 0.6254], ["C", "2i", 0.2067, 0.3638, 0.0267], ["C", "2i", 0.3765, 0.4647, 0.1584], ["C", "2i", 0.3852, 0.4668, 0.3059], ["C", "2i", 0.3853, 0.8836, 0.0376], ["C", "2i", 0.4522, 0.9633, 0.8875], ["C", "2i", 0.4326, 0.9181, 0.1473], ["S", "2i", 0.1179, 0.7494, 0.5777], ["S", "2i", 0.3964, 0.9097, 0.7552]], "relaxed_in": "r²SCAN+rVV10", "starting_structure": "a measured one from the Crystallography Open Database"}, "values": {"r²SCAN_gap_without_the_coupling_eV": 2.35, "r²SCAN_gap_with_the_coupling_eV": 2.18, "valence_top_at": "near k = (−0.21, 0.46, 0.5)", "conduction_bottom_at": "zone-boundary point k = (0, 0.5, 0.5)", "valence_spin_splitting_meV": 0, "valence_spin_splitting_coefficient_α_eV_Å": 0, "conduction_spin_splitting_meV": 0, "conduction_spin_splitting_coefficient_α_eV_Å": 0}, "ground_state": {"method": "r²SCAN+rVV10", "program": "dft", "energy_above_hull_meV_per_atom": 140, "magnetic_order": "none"}, "notes_on_the_results": {"notes": ["Without the coupling, neither edge is a threefold level that lies clear of the other bands, so no split-off energy is given.", "The remaining notes are on the crystal's structure and ground state.", "Its volume ends 5% smaller than in the measured structure from which it began. The calculation leaves out thermal and zero-point expansion."]}, "run_times": {"this_property": ["r²SCAN single point, 2 runs (66 atoms): 9 s (24 k-points) and 35 s (72 k-points) on 16 vCPUs.", "r²SCAN single point with band energies, 2 runs (66 atoms, 24 k-points): 17 s (bands at 22 k-points) and 25 s (bands at 64 k-points) on 16 vCPUs (Intel Xeon).", "r²SCAN+SOC single point with band energies (66 atoms, 24 k-points, with a search for the band edges over many further k-points): 39 s on 16 vCPUs (Intel Xeon).", "Together these used 33 vCPU-minutes."]}}